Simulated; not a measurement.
{"series": "Loss of NHEt from M(NHEt)(NMe2)3 as a radical, in the gas", "what_changes": "the central atom, M", "about": "These values are gathered from the members' own records, and the series may have further members that aren't given here. A pair of members is compared in the methods that have both. The methods disagree on it if two put it in opposite orders, each by more than any stated margin, and it's otherwise too close to tell if one is within that margin. Signs are counted likewise. A percentage is null where the mean size is within the margin. Agreement between methods doesn't show that they're right.", "quantities": [{"quantity": "the reaction's enthalpy at 298 K, in kJ/mol", "methods_and_checks": [{"for": ["Ti(NHEt)(NMe2)3", "Zr(NHEt)(NMe2)3", "Hf(NHEt)(NMe2)3"], "about": "Single points, in Gaussian bases, on PBE0-D3(BJ) structures, with shared vibrational and spin–orbit terms. CCSD(T) is in a triple-zeta basis, with MP2's correction to quadruple zeta. A member may never have been made. The check that follows covers only the members that are marked as within it. On 30 measured transition metals' bond enthalpies (nearly all to F, Cl or methyl, and none of them to Zr or Hf), ωB97M-V is off by a mean of 18 kJ/mol (4.8%), and passes the marks that were set beforehand."}, {"for": ["Si(NHEt)(NMe2)3"], "about": "Single points, in Gaussian bases, on PBE0-D3(BJ) structures, with shared vibrational and spin–orbit terms. CCSD(T) is in a triple-zeta basis, with MP2's correction to quadruple zeta. A member may never have been made. The check that follows covers only the members that are marked as within it. On 36 measured main-group bond enthalpies (nearly all to H, halogens or alkyls, and none of them to Ga or In), ωB97M-V is off by a mean of 10 kJ/mol (3.1%), and passes the marks that were set beforehand."}], "members": [{"member": "Ti(NHEt)(NMe2)3", "note": "ωB97M-V's reaction energy is 31 kJ/mol below CCSD(T)'s 380 (both electronic), so the main value is unsure.", "ωB97M-V": 338.1, "PBE0-D3(BJ)": 337.2, "r²SCAN-D4": 346.1, "ωB97M(2)": 361.9, "CCSD(T)": 369.1}, {"member": "Zr(NHEt)(NMe2)3", "ωB97M-V": 391.1, "PBE0-D3(BJ)": 373.4, "r²SCAN-D4": 363.2, "ωB97M(2)": 392.3, "CCSD(T)": 390.9}, {"member": "Hf(NHEt)(NMe2)3", "ωB97M-V": 418.1, "PBE0-D3(BJ)": 397.9, "r²SCAN-D4": 387.8, "ωB97M(2)": 420.0, "CCSD(T)": 418.1}, {"member": "Si(NHEt)(NMe2)3", "ωB97M-V": 447.3, "PBE0-D3(BJ)": 416.5, "r²SCAN-D4": 400.7, "ωB97M(2)": 444.6, "CCSD(T)": 441.0}], "agreement": {"margin": 4.0, "all methods": {"on_each_member's_sign": {"agree": 4, "disagree": 0}, "on_each_pair's_order": {"agree": 6, "disagree": 0}}, "PBE0-D3(BJ) against ωB97M-V": {"on_each_member's_sign": {"agree": 4, "disagree": 0}, "on_each_pair's_order": {"agree": 6, "disagree": 0}, "mean_difference": -17.4, "mean_absolute_difference_as_percent_of_the_mean_size": 4.4, "mean_absolute_difference_in_changes_between_members_as_percent_of_their_mean_size": 26.0}, "r²SCAN-D4 against ωB97M-V": {"on_each_member's_sign": {"agree": 4, "disagree": 0}, "on_each_pair's_order": {"agree": 6, "disagree": 0}, "mean_difference": -24.2, "mean_absolute_difference_as_percent_of_the_mean_size": 7.1, "mean_absolute_difference_in_changes_between_members_as_percent_of_their_mean_size": 46.9}, "ωB97M(2) against ωB97M-V": {"on_each_member's_sign": {"agree": 4, "disagree": 0}, "on_each_pair's_order": {"agree": 6, "disagree": 0}, "mean_difference": 6.05, "mean_absolute_difference_as_percent_of_the_mean_size": 1.9, "mean_absolute_difference_in_changes_between_members_as_percent_of_their_mean_size": 22.6}, "CCSD(T) against ωB97M-V": {"on_each_member's_sign": {"agree": 4, "disagree": 0}, "on_each_pair's_order": {"agree": 6, "disagree": 0}, "mean_difference": 6.12, "mean_absolute_difference_as_percent_of_the_mean_size": 2.4, "mean_absolute_difference_in_changes_between_members_as_percent_of_their_mean_size": 31.6}}}, {"quantity": "the length of the bond that breaks, in Å", "methods_and_checks": ["Relaxed in PBE0-D3(BJ), in the DFT code. On 33 measured gas-phase bond lengths, PBE0-D3(BJ) is off by a mean of 0.009 Å (0.5%), and passes the marks that were set beforehand."], "members": [{"member": "Ti(NHEt)(NMe2)3", "PBE0-D3(BJ)": 1.913}, {"member": "Zr(NHEt)(NMe2)3", "PBE0-D3(BJ)": 2.063}, {"member": "Hf(NHEt)(NMe2)3", "PBE0-D3(BJ)": 2.044}, {"member": "Si(NHEt)(NMe2)3", "PBE0-D3(BJ)": 1.716}]}]}